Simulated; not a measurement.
{"formula": "Ca2RhPtP2", "space_group": "Pmc2_1", "property": "plasma frequency and Fermi velocity", "method": {"name": "r²SCAN", "program": "The DFT code and BoltzTraP2 26.3.1", "known_error": "In our tests on 28 metals, its plasma frequencies missed the measured ones by 13% in the median and were mostly too high, most of all in the magnets Fe and FeSn, at 1.7 and 2.6 times the measured."}, "notes": ["BoltzTraP2 interpolated the bands from 400 irreducible k-points. The sums over the Fermi surface are at 300 K, without spin–orbit coupling. The plasma frequency is Drude's, unscreened. All electrons are taken to have one mean free path λ, which isn't calculated. Correlations that make electrons heavier are left out."], "values": {"plasma_frequency_eV": 2.64, "rms_fermi_velocity_1e5_m_per_s": 2.67, "resistivity_times_mean_free_path_1e-16_ohm_m2": 20.8, "lowest_plasma_frequency_eV": 1.93, "highest_plasma_frequency_eV": 3.29, "resistivity_times_mean_free_path_along_best_axis_1e-16_ohm_m2": 14.4, "resistivity_times_mean_free_path_along_worst_axis_1e-16_ohm_m2": 32.7}, "structure": {"cell": {"a": 4.313, "b": 8.272, "c": 6.553}, "sites": [["Ca", "2a", 0, 0.0894, 0], ["Ca", "2a", 0, 0.3676, 0.4472], ["Rh", "2b", 0.5, 0.1551, 0.6886], ["Pt", "2b", 0.5, 0.3375, 0.0842], ["P", "2b", 0.5, 0.1177, 0.3262], ["P", "2b", 0.5, 0.418, 0.7522]], "relaxed_in": "r²SCAN", "starting_structure": "a calculated one, made by putting other elements into a structure from the Materials Project or the Crystallography Open Database and relaxing it with the learned potential PET-OMat"}, "ground_state": {"method": "r²SCAN", "program": "dft", "energy_above_hull_meV_per_atom": 39, "magnetic_order": "none"}, "notes_on_the_results": {"notes": ["The plasma frequency is 3.29 eV along b, 2.51 along c and 1.93 along a, with a root mean square of 2.64. On their own k-mesh, these sums have 0.73 states per eV and atom at the Fermi level.", "The resistivity times λ is 14.4 × 10⁻¹⁶ Ω m² along b, 22.5 along c and 32.7 along a, with a harmonic mean of 20.8."]}, "run_times": {"this_property": ["r²SCAN single point with band energies, 5 runs (12 atoms, 200 k-points): from 14 s (bands at 69 k-points) to 27 s (bands at 320 k-points) on 16 vCPUs (AMD EPYC), summing to 1.8 min.", "BoltzTraP2, band interpolation and Boltzmann transport, 3 runs (12 atoms, 5 bands): from 3 s (69 irreducible k-points) to 3 s (400 irreducible k-points) on 4 vCPUs (AMD EPYC), summing to 9 s.", "Together these used 29 vCPU-minutes."]}}